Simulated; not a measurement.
{"material": "amorphous Si₃₇Sr₃₇Al₂₆ oxide", "nominal_atomic_percent": {"Al": 10.4, "O": 60.0, "Si": 14.8, "Sr": 14.8}, "how_its_cells_were_made": "The learned potential PET-MAD-S 1.6 cooled 6 melts of about 101 atoms (starting temperature 3900 to 4200 K) at 86 to 92 K/ps, with its pressure corrected to DFT's, to 45% of their starting temperature, and then to 300 K in a few ps. VASP, in r²SCAN+rVV10 without spin, then relaxed each glass's atoms and volume at 0 K. Springs kept the hot anions from pairing. So fast a quench leaves more disorder than a real glass has, and the composition may really crystallise or unmix.", "cell": "Number 1 of 6. One cell's values scatter about the glass's.", "atoms_in_the_cell": {"Al": 10, "O": 60, "Si": 15, "Sr": 15}, "structure": {"method": "A learned potential's quench, last relaxed in r²SCAN+rVV10 by our DFT code.", "cubic_cell_side_angstrom": 11.46, "positions_angstrom": {"Al": [[8.04, 8.65, 6.68], [6.79, 9.93, 0.94], [0.81, 4.48, 6.48], [8.59, 0.47, 6.99], [10.84, 5.68, 4.54], [5.14, 8.57, 3.03], [7.67, 1.8, 4.35], [3.03, 1.71, 3.62], [6.47, 10.81, 9.47], [0.12, 8.46, 0.05]], "O": [[4.95, 7.2, 4.08], [0.76, 4.53, 4.72], [5.92, 5.77, 11.16], [1.41, 1.75, 2.93], [10.11, 5.99, 8.74], [8.53, 9.73, 0.65], [5.78, 5.72, 6.13], [6.54, 3.27, 8.4], [10.89, 2.82, 1.89], [11.36, 3.02, 6.83], [11.4, 6.85, 10.85], [9.4, 4.63, 4.59], [5.88, 1.06, 9.88], [9.22, 5.25, 11.1], [3.94, 4.05, 10.23], [6.21, 0.87, 4.36], [8.89, 7.72, 10.41], [1.71, 10.03, 3.05], [3.4, 3.35, 3.89], [5.93, 9.91, 10.91], [9.56, 7.89, 7.0], [2.06, 4.97, 7.54], [0.06, 11.15, 4.68], [8.61, 10.29, 6.41], [9.29, 3.02, 8.58], [0.27, 2.26, 9.34], [7.37, 5.88, 3.26], [7.15, 3.47, 4.25], [8.83, 1.89, 0.39], [1.96, 9.61, 5.77], [10.94, 7.53, 4.33], [7.24, 7.93, 5.3], [0.5, 7.84, 7.91], [4.62, 1.75, 7.52], [4.21, 0.89, 2.57], [1.73, 2.62, 0.52], [1.71, 8.98, 0.5], [5.1, 10.13, 3.84], [7.05, 0.6, 7.83], [8.94, 1.52, 3.09], [4.92, 8.3, 6.4], [3.77, 8.67, 1.96], [11.0, 5.79, 6.42], [8.63, 1.73, 5.78], [2.68, 0.45, 4.82], [5.28, 10.06, 8.33], [8.27, 10.37, 9.59], [11.01, 5.76, 2.64], [4.32, 7.55, 8.77], [6.52, 11.34, 1.89], [10.21, 0.73, 7.77], [8.55, 3.92, 2.08], [5.43, 3.51, 0.91], [10.63, 9.61, 10.56], [3.63, 5.51, 1.02], [10.76, 8.34, 1.68], [1.56, 7.43, 2.63], [6.98, 8.15, 8.02], [6.35, 8.47, 1.79], [0.04, 0.42, 1.04]], "Si": [[5.83, 7.19, 5.47], [9.01, 9.35, 10.59], [2.2, 8.84, 2.05], [10.7, 6.94, 7.54], [11.38, 7.32, 2.79], [0.71, 1.8, 1.47], [9.93, 6.4, 10.3], [8.16, 4.56, 3.55], [5.4, 8.46, 8.0], [9.28, 2.5, 1.78], [1.63, 10.66, 4.59], [4.71, 4.72, 0.08], [5.5, 0.07, 3.12], [10.66, 2.33, 8.14], [5.97, 1.75, 8.37]], "Sr": [[1.77, 4.57, 2.45], [10.16, 10.58, 2.62], [2.57, 7.46, 6.86], [5.14, 4.74, 3.26], [11.09, 9.91, 6.82], [1.48, 4.21, 10.04], [8.17, 4.26, 6.84], [4.18, 1.64, 0.15], [4.46, 7.81, 11.2], [4.42, 4.34, 7.75], [11.0, 2.16, 4.61], [7.84, 6.65, 1.11], [7.58, 3.57, 10.61], [10.27, 0.64, 10.44], [4.61, 11.12, 6.19]]}}, "density": {"method": "The volume that VASP's r²SCAN+rVV10 gave after the learned potential's quench.", "known_error": "It was 4% from the measured density (root mean square) in 45 oxide glasses and dense films.", "g_per_cm3": 3.27}, "thermal_conductivity": {"method": "Calculated by the harmonic theory of Allen and Feldman, in r²SCAN+rVV10 without spin, by our plane-wave PAW DFT code. That relaxed the cell's atoms again at its volume, to 0.003 eV/Å, and found its force constants by perturbation theory, at 500 eV and Γ. They were interpolated to 4×4×4 wavevectors, with the long-ranged forces of the Born charges. A mode's diffusivity sums its couplings to the others by the heat flux, and we gave that sum's delta function a Gaussian's standard deviation of 1.2 meV, which is four spacings of the lower half of the modes. The modes have Bose–Einstein statistics, and the structure is frozen at every temperature. Anharmonicity, the long free paths of sound waves, any electrons' heat and a film's interfaces are left out.", "known_error": "It usually reads low, and it failed its check on films. For about 55 bulk oxide glasses at room temperature, it gave a median 0.8 of the measured value, and 0.65 to 1.1 for eight in ten. About a quarter of those were measured as diffusivities, which we multiplied by our own heat capacities. For 19 oxide and nitride films the median was 0.8 too, but that range was 0.5 to 1.6, and it predicted the changes between one laboratory's films no better than assuming none. In–Zn and In–Ga–Zn oxides read 0.45 to 0.75, and no oxide of Hf or Zr could be checked. Other temperatures are nearly unchecked, and the cold values can be much lower still, as Si₃N₄'s was at 100 K.", "at_300_k_w_per_m_k": 0.583, "along_x_y_and_z_at_300_k_w_per_m_k": [0.605, 0.542, 0.602], "by_temperature_w_per_m_k": {"100 K": 0.337, "150 K": 0.436, "200 K": 0.502, "250 K": 0.548, "300 K": 0.583, "400 K": 0.63, "500 K": 0.658, "600 K": 0.676}}, "dielectric_response": {"method": "Perturbation theory in r²SCAN+rVV10 by our DFT code, on a shifted 2×2×2 mesh, with the ions' part from the harmonic modes at Γ. One soft mode can dominate that part in a cell.", "known_error": "These weren't themselves checked against measurements. In 356 oxide cells both constants were a median 2% above those of a method in VASP, whose static constant erred by about 25% against measured oxides. That one was 1.6 to 1.8 times too high for five of nine films with much La or Zr, and only 0.4 to 0.6 of the four highest measured constants, those of Nb₂O₅, SrTa₂O₆, LaLuO₃ and a bismuth borate.", "electronic_dielectric_constant": 2.56, "static_dielectric_constant": 8.6, "mean_born_charges_e": {"Al": 2.57, "O": -1.75, "Si": 2.89, "Sr": 2.39}}, "run_times": ["r²SCAN+rVV10 relaxation, perturbation theory with a field and Allen–Feldman sums in our DFT code (100 atoms): 511 s on 16 vCPUs (AMD EPYC)."]}